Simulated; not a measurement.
{"formula": "CsZn2(BO3)Cl2", "space_group": "R32", "property": "infrared spectrum", "method": {"name": "r²SCAN, from the harmonic vibrations at Γ and the Born charges", "program": "dft", "known_error": "In our tests of r²SCAN on 200 measured infrared and Raman lines of 41 crystals, half of the frequencies were within 1.6% and nine in ten within 7%, soft ones worst, but no intensity was compared with a measurement."}, "notes": ["By symmetry, the optical modes are 3A1, seen in Raman spectra alone; 5A2, seen in infrared spectra alone; and 8E, seen in both Raman and infrared spectra.", "Only a few kinds of bond are examined in naming a mode's motion, so it may also stretch others.", "The lines are at their harmonic, transverse frequencies. Stability away from Γ wasn't calculated. Intensities are areas, averaged over directions and for a mole of the formula as it's written. A relative one has the largest as 100, and is null where symmetry forbids the line. Brackets give the direction of the field that is absorbed. Only the main shares of the kinetic energy are given.", "The remaining notes are on the crystal's structure and ground state.", "The gap in r²SCAN is typically 20 to 30% too narrow, by our tests."], "structure": {"cell": {"a": 4.992, "c": 28.923}, "sites": [["Cs", "3a", 0, 0, 0], ["Zn", "6c", 0, 0, 0.1905], ["B", "3b", 0, 0, 0.5], ["O", "9e", 0.2755, 0, 0.5], ["Cl", "6c", 0, 0, 0.2687]], "relaxed_in": "r²SCAN", "starting_structure": "a calculated one from the Open Quantum Materials Database"}, "values": {"infrared_active_lines": 13, "strongest_line_cm-1": 1256, "its_intensity_km_per_mol": 2802, "total_intensity_km_per_mol": 4168, "highest_polar_longitudinal_frequency_cm-1": 1313, "lines": [{"frequency_cm-1": 35, "symmetry": "E (⊥ c)", "relative_intensity": 0, "raman_active": true, "kinetic_energy": "Cs 39%, Zn 32%, O 16%"}, {"frequency_cm-1": 69, "symmetry": "A2 (∥ c)", "relative_intensity": 1, "raman_active": false, "kinetic_energy": "Cs 65%"}, {"frequency_cm-1": 89, "symmetry": "E (⊥ c)", "relative_intensity": 0, "raman_active": true, "kinetic_energy": "Cl 89%"}, {"frequency_cm-1": 102, "symmetry": "E (⊥ c)", "relative_intensity": 3, "raman_active": true, "kinetic_energy": "Cl 77%, Cs 21%"}, {"frequency_cm-1": 137, "symmetry": "A1", "relative_intensity": null, "raman_active": true, "kinetic_energy": "Zn 67%, Cl 33%"}, {"frequency_cm-1": 167, "symmetry": "E (⊥ c)", "relative_intensity": 3, "raman_active": true, "kinetic_energy": "O 57%, Zn 36%"}, {"frequency_cm-1": 198, "symmetry": "A2 (∥ c)", "relative_intensity": 3, "raman_active": false, "kinetic_energy": "O 60%, Zn 27%"}, {"frequency_cm-1": 218, "symmetry": "E (⊥ c)", "relative_intensity": 1, "raman_active": true, "kinetic_energy": "Zn 71%, O 29%"}, {"frequency_cm-1": 276, "symmetry": "A2 (∥ c)", "relative_intensity": 6, "raman_active": false, "kinetic_energy": "Cl 73%, Zn 23%"}, {"frequency_cm-1": 308, "symmetry": "A1", "relative_intensity": null, "raman_active": true, "kinetic_energy": "Cl 67%, Zn 33%"}, {"frequency_cm-1": 388, "symmetry": "E (⊥ c)", "relative_intensity": 22, "raman_active": true, "kinetic_energy": "O 63%, Zn 25%", "motion": "shifts BO₃ groups"}, {"frequency_cm-1": 491, "symmetry": "A2 (∥ c)", "relative_intensity": 2, "raman_active": false, "kinetic_energy": "O 83%", "motion": "turns BO₃ groups"}, {"frequency_cm-1": 690, "symmetry": "E (⊥ c)", "relative_intensity": 4, "raman_active": true, "kinetic_energy": "O 91%", "motion": "bends BO₃ groups"}, {"frequency_cm-1": 713, "symmetry": "A2 (∥ c)", "relative_intensity": 4, "raman_active": false, "kinetic_energy": "B 71%, O 29%", "motion": "bends BO₃ groups"}, {"frequency_cm-1": 967, "symmetry": "A1", "relative_intensity": null, "raman_active": true, "kinetic_energy": "O 100%", "motion": "stretches B–O symmetrically"}, {"frequency_cm-1": 1256, "symmetry": "E (⊥ c)", "relative_intensity": 100, "raman_active": true, "kinetic_energy": "B 74%, O 26%", "motion": "stretches B–O antisymmetrically"}]}, "ground_state": {"method": "r²SCAN", "program": "dft", "energy_above_hull_meV_per_atom": 11, "magnetic_order": "none"}, "notes_on_the_results": {"notes": ["The Born charges, as means over directions and each element's atoms, are 1.25 for Cs, 2.02 for Zn, 2.09 for B, −1.76 for O and −1.05 for Cl. A line's dipole needn't follow from the mean Born charges, since their principal values run from 0.41 to 2.93 for B, from −2.68 to −0.82 for O and from −1.48 to −0.84 for Cl."]}, "run_times": {"this_property": ["r²SCAN DFPT Γ-point phonons, permittivity and Born charges with their ground state (9 atoms, 49 k-points, further k-points of its own for the field's response): 28 s on 16 vCPUs (Intel Xeon)."]}}